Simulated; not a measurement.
{"formula": "LaCuO3", "space_group": "R-3c", "property": "surface energy and band edges", "of": {"face": "(1 1 -2 0)", "termination": "2 O, with O at 0.94 Å beneath it as cut"}, "method": {"name": "r²SCAN on a slab", "program": "dft", "known_error": "Magnets with a gap are untested, and on ten faces of other crystals ionisation energies were on average 0.8 eV too low in r²SCAN and 0.4 eV off in HSE06, and up to 1.7 and 1.1 too low."}, "notes": ["The slab was started in the crystal's magnetic order, and no other was tried at the face.", "The band edges given are the crystal's own.", "The surface stress is rough: in our test on one face of a metal, it went from 0.8 to 1.9 N/m with the mesh and the thickness.", "The moments are sizes, for each element's outermost atoms, however deep those lie. Each is within a sphere whose radius is about 0.4 of its atom's shortest bond, so a change in that bond at the face changes the value by that alone.", "The cut breaks 28.7 La–O (2.46 to 3.04 Å) and 9.6 Cu–O (1.95 Å) bonds per nm², for the two new faces together.", "The slab's atoms weren't shaken in DFT, so any distortion that orders the orbitals at the face may have been missed. In our tests with a U on six faces whose ions have a choice of orbitals, shaking lowered two surface energies, by 12 and 23%.", "The slab is bare and stoichiometric. A learned potential (PET-OMat) chose its cut and starting positions, from which r²SCAN relaxed it, with its middle held. A reconstruction may have been missed.", "The remaining notes are on the crystal's structure and ground state.", "The measured crystal that matches it was made under high pressure, and may be only metastable at normal pressure.", "r²SCAN can choose the wrong magnetic order, or give one to a crystal that really has none."], "caution": "Some of these results are doubtful; see the notes after them.", "structure": {"cell": {"a": 5.495, "c": 13.177}, "sites": [["La", "6a", 0, 0, 0.25], ["Cu", "6b", 0, 0, 0], ["O", "18e", 0.4471, 0, 0.25]], "relaxed_in": "r²SCAN", "starting_structure": "a measured one from the Crystallography Open Database", "slab": {"atoms": 60, "thickness_A": 16.5, "surface_cell": {"a": 5.42, "b": 7.72, "gamma": 91.1}}}, "values": {"surface_energy_J_per_m2": 1.25, "ionisation_energy_eV": 6.15, "electron_affinity_eV": 5.7, "work_function_eV": 5.82, "gap_at_face_eV": 0.0, "tensile_surface_stress_averaged_over_directions_N_per_m": 1.6, "outer_atoms_move_out_from_slab_middle_A": {"O": -0.24}, "moment_within_spheres_of_topmost_atoms_μB": {"Cu": 0.22}, "their_moment_within_spheres_in_the_crystal_μB": {"Cu": 0.71}}, "ground_state": {"method": "r²SCAN", "program": "dft", "energy_above_hull_meV_per_atom": 0, "magnetic_order": "antiferromagnetic"}, "notes_on_the_results": {"notes": ["The slab has no gap. That may be because its faces have states of their own, but also because its d or f electrons have filled other orbitals than in the crystal, so all its values are doubtful.", "A calculation of the band edges in HSE06 failed, since the slab's spins changed in one of its runs.", "The surface stress isn't converged with thickness: a thinner slab gives 0.9 N/m.", "The remaining notes are on the crystal's structure and ground state.", "Without a U, the gap in r²SCAN of a compound with moments on an open d shell can be several times too narrow."]}, "run_times": {"this_property": ["The learned potential PET-OMat, first guess at the structure, which DFT may not use (10 atoms): 8 s on 4 vCPUs (Intel Xeon).", "The learned potential PET-OMat, screening and relaxations of candidate slabs, 3 runs (at most 96 atoms): from 81 s (1 face) to 3.1 min (13 faces) on 16 vCPUs, summing to 5.9 min.", "r²SCAN relaxation in a fixed cell, 11 runs (spin-polarised, cell with vacuum): from 4.4 min (40 atoms, 15 k-points, 7 steps) to 1.7 h (100 atoms, 15 k-points, 7 steps) on 16 vCPUs (AMD EPYC), summing to 4.9 h.", "r²SCAN relaxation in a fixed cell (40 atoms, 15 k-points, spin-polarised, cell with vacuum, 12 steps): 41 min on 32 vCPUs (AMD EPYC).", "r²SCAN single point, 12 runs (spin-polarised): from 35 s (20 atoms, 144 k-points) to 21 min (100 atoms, 18 k-points, cell with vacuum) on 16 vCPUs (AMD EPYC), summing to 80 min.", "HSE06 single point with band energies (10 atoms, 4×4×4 k-mesh, bands at 1 k-point, spin-polarised): 39 s on 16 vCPUs (AMD EPYC).", "r²SCAN single point with band energies, 2 runs (10 atoms, bands at 1 k-point, spin-polarised): 18 s (4×4×4 k-mesh) and 27 s (162 k-points) on 4 vCPUs (Intel Xeon).", "r²SCAN single point with band energies (100 atoms, 18 k-points, bands at 22 k-points, spin-polarised, cell with vacuum): 43 min on 16 vCPUs (AMD EPYC).", "HSE06 single point, 2 runs (40 atoms, 12 k-points, spin-polarised, cell with vacuum): 2.4 to 3.7 h each on 16 vCPUs (AMD EPYC).", "r²SCAN relaxation in a fixed cell, with its SCF unconverged (40 atoms, 15 k-points, spin-polarised, cell with vacuum, 3 steps): 13 min on 16 vCPUs (AMD EPYC).", "HSE06 single point, with its SCF unconverged (60 atoms, 6 k-points, spin-polarised, cell with vacuum): 13 min on 16 vCPUs (AMD EPYC).", "HSE06 single point, unfinished (60 atoms, 6 k-points, spin-polarised, cell with vacuum): 5.0 h on 16 vCPUs (AMD EPYC).", "Together these used 320 vCPU-hours.", "These runs were for 3 cuts of its faces together."]}}